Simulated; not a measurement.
{"formula": "Zn2P2Se6", "space_group": "R-3", "property": "quasiparticle band gap", "method": {"name": "G₀W₀ from r²SCAN, without phonons or spin–orbit coupling, but for the values that name the coupling", "program": "dft", "known_error": "In our tests on 44 semiconductors without heavy atoms, none an oxide, G₀W₀ from r²SCAN missed the measured band gap by 0.15 eV on average, and was more often too wide."}, "notes": ["For the gap with spin–orbit coupling, each band edge is moved as the coupling moves it in r²SCAN.", "The DFT code gives the quasiparticle levels, and our own scripts extrapolate them in plane waves and k-points and interpolate them onto a denser mesh of k-points.", "Coordinates of k are in the reciprocal axes of the conventional cell."], "values": {"band_gap_eV": 2.45, "gap_type": "indirect", "valence_top_at": "near k = (0.67, −0.34, 0.06)", "conduction_bottom_at": "Γ", "least_direct_gap_eV": 2.72, "least_direct_gap_at": "Γ", "numerical_error_eV": 0.06, "quasiparticle_weight_at_valence_top": 0.77, "quasiparticle_weight_at_conduction_bottom": 0.79, "gap_between_the_same_states_in_r²SCAN_eV": 1.7, "gap_between_the_same_states_with_bare_exchange_eV": 8.1, "band_gap_with_spin_orbit_eV": 2.45, "least_direct_gap_with_spin_orbit_eV": 2.63}, "structure": {"cell": {"a": 6.277, "c": 20.019}, "sites": [["Zn", "6c", 0, 0, 0.1675], ["P", "6c", 0, 0, 0.4445], ["Se", "18f", 0.0035, 0.3313, 0.917]], "relaxed_in": "r²SCAN+rVV10", "starting_structure": "a calculated one from the Open Quantum Materials Database"}, "ground_state": {"method": "r²SCAN+rVV10", "program": "dft", "energy_above_hull_meV_per_atom": 0, "band_gap_eV": 1.67, "magnetic_order": "none"}, "notes_on_the_results": {"notes": ["G₀W₀ starts from r²SCAN without rVV10, whose gap on this structure is 1.70 eV.", "On 32 k-points, with the screening and the empty bands cut off at 100 eV, G₀W₀'s gap is an unconverged 2.44 eV. Extrapolating the mesh, from 16 and 32 points, changes that by +0.02 eV. Extrapolating the basis, by runs with harder PAW files and cutoffs of up to 260 eV on a coarser mesh, and by a remainder that is fitted to higher cutoffs in small cells, changes it by −0.01 eV. An edge lies between the mesh's points, where the correction is interpolated. The numerical error is about ±0.06 eV, mostly from the basis.", "Spin–orbit coupling changes r²SCAN's gap by under 0.02 eV.", "The remaining notes are on the crystal's structure and ground state.", "An estimate puts this formula's other structure higher. It rests on a stored DFT result in the DFT code's r²SCAN, shifted by a fit to the scale of the DFT code's r²SCAN+rVV10. Only the shift depends on a structure that a learned potential relaxed."]}, "run_times": {"this_property": ["G₀W₀@r²SCAN quasiparticle energies with their ground state, 4 runs (10 atoms): from 9 s (4 k-points, 582 bands, 100 eV screening cutoff) to 22 s (4 k-points, 1,169 bands, 165 eV screening cutoff) on 4 vCPUs (AMD EPYC), summing to 60 s.", "G₀W₀@r²SCAN quasiparticle energies with their ground state, 2 runs (10 atoms): 19 s (32 k-points, 582 bands, 100 eV screening cutoff) and 22 s (4 k-points, 2,240 bands, 260 eV screening cutoff) on 16 vCPUs (AMD EPYC).", "r²SCAN+rVV10 single point with band energies, 2 runs (10 atoms, 50 k-points): 6 s (bands at 2 k-points) and 7 s (bands at 4 k-points) on 4 vCPUs (AMD EPYC).", "r²SCAN single point, 2 runs (10 atoms): 6 s (50 k-points) and 11 s (196 k-points) on 4 vCPUs (AMD EPYC).", "r²SCAN single point with band energies, 4 runs (10 atoms, 50 k-points): from 6 s (bands at 15 k-points) to 14 s (bands at 64 k-points) on 4 vCPUs (AMD EPYC), summing to 37 s.", "r²SCAN+SOC single point with band energies (10 atoms, 50 k-points, with a search for the band edges over many further k-points): 9 s on 16 vCPUs (AMD EPYC).", "r²SCAN single point with band energies (10 atoms, 50 k-points, bands at 2 k-points): 7 s on 4 vCPUs (AMD EPYC).", "Together these used 22 vCPU-minutes."]}}